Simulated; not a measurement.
{"molecule": "AsF2Br", "what": "The cross section and rate for the ionisation of bromodifluoroarsine by electrons, with its polarisability, in the gas", "formula": "AsBrF2", "about": "Each species is calculated as one molecule in vacuum, in its lowest form found. Molecules are chosen to fill series, and some have never been made.", "series": ["The ions of MF2Br, in the gas", "The ions of AsBrX2, in the gas", "The ions of AsF2X, in the gas", "The ions of AsFₙBr, in the gas", "The ions of AsF₃₋ₙBrₙ, in the gas"], "method": {"structure": "The lowest form found of the neutral, a singlet, from starts that the learned potential OrbMol-v2 proposed. It was relaxed in ωB97X-D3(BJ), in PySCF.", "cross_section": "The binary-encounter-Bethe (BEB) model of Kim and Rudd (Phys. Rev. A 50, 3954), a formula with no fitted constant, on the binding and kinetic energies of Hartree–Fock orbitals from PySCF 2.15.1. Those are in def2-TZVP. The level with the largest share (94%) of the orbital that ωB97X-D3(BJ)'s ion lacks is moved to ωB97M-V's vertical ionisation energy, as is any that lies above that, and the others keep Hartree–Fock's energies, which are often too deep. The rates depend strongly on those levels, so they're rougher than the peak. It's the total over all the ions that a collision gives, but leaves out excitation followed by autoionisation. Orbitals of like energies are listed together. Atoms beyond Ne have that basis uncontracted, and SBKJC core potentials, after Huo and Kim (Chem. Phys. Lett. 319, 576). Ionisation from those cores is left out.", "on_G₀W₀'s_levels": "The same sum, on ωB97X-D3(BJ)'s orbitals in that basis, with their binding energies from PySCF's G₀W₀ (density-fitted, by analytic continuation), and with no level moved. Each estimates a band of the photoelectron spectrum, without spin–orbit coupling, though beyond about 20 eV a real band often breaks up into satellites. Levels that DFT puts deeper than 40 eV only keep DFT's energies, and are marked so. A level's make-up is Löwdin's, in the free atoms' orbitals.", "dipole_and_polarisability": "ωB97M-V without its VV10 term, in PySCF, with all electrons in x2c-TZVPPall and diffuse functions. The polarisability is the electronic part alone, from the dipole in small static fields."}, "checks_against_measurements": ["On 13 measured peak cross sections of main-group molecules (etchants, CO2 and halides of Si, Ga, Ge and Sn), BEB on Hartree–Fock's levels is off by a mean of 1.54 Å² (20.6%), and it misses the limits that were set beforehand (20% in values, 50% in their differences, and 85% of those with the right sign). Its mean signed error is -9.8%, and its largest is 3.71 Å². Its differences between related molecules are 38% off, and 10 of the 11 that are clearly not zero have the right sign. On those 13, BEB on G₀W₀'s levels is off by 22.7%, and misses the limits too. On 7 more (alcohols, oxides of nitrogen and C2H2), which are too few to judge, the two are off by 12.5% and 20.6%, or 16.1% and 19.5% with a rough value for SiMe4.", "The rates, and the cross sections away from the peak, aren't checked.", "On 240 measured photoelectron bands up to 20 eV, of 50 small closed-shell molecules with no metal (matched in order), G₀W₀ is off by a mean of 0.24 eV (1.6%) and at most 1.0 eV, which passes the limit of 3% that was set beforehand. On 58 measured first bands of closed shells, many with heavy atoms, G₀W₀ is off by a mean of 0.15 eV (1.3%) and at most 0.5 eV, which passes the limit of 3% that was set beforehand. Radicals' aren't checked.", "On 16 measured polarisabilities (of hydrides, halides, three metallocenes and OsO4), ωB97M-V is off by a mean of 0.31 Å³ (3.6%), which passes the limit of 6% that was set beforehand, as do its trends. It had no case like this one, so this counts as unchecked."], "vertical_ionisation_energy_eV": {"ωB97M-V": 11.14, "PBE0-D3(BJ)": 11.08, "r²SCAN-D4": 11.01, "B2GP-PLYP-D3(BJ)": 11.19, "CCSD(T)": 11.23}, "Hartree–Fock_orbitals_[binding_eV,kinetic_eV,electrons]": [[11.6, 24.0, 2, "moved to the ionisation energy"], [12.1, 19.6, 2], [12.4, 23.5, 2], [16.0, 46.0, 2], [17.5, 87.7, 2], [18.2, 83.8, 2], [19.0, 73.1, 4], [19.5, 74.5, 2], [23.5, 46.5, 2], [29.0, 14.1, 2], [43.5, 101.9, 4], [715.9, 1013.4, 4]], "BEB_cross_section_Å²": {"12 eV": 0.102, "15 eV": 1.0, "20 eV": 2.58, "30 eV": 5.21, "50 eV": 7.57, "70 eV": 8.22, "100 eV": 8.19, "200 eV": 6.76, "500 eV": 4.12, "1000 eV": 2.54}, "its_peak": {"eV": 82, "Å²": 8.29}, "BEB_rate_coefficient_for_Maxwellian_electrons_m³_per_s": {"kT = 2 eV": {"value": 1.3e-16, "with_the_methods'_highest_and_lowest_ionisation_energies": [1.3e-16, 1.4e-16]}, "kT = 3 eV": {"value": 1.3e-15, "with_the_methods'_highest_and_lowest_ionisation_energies": [1.2e-15, 1.3e-15]}, "kT = 5 eV": {"value": 9.2e-15, "with_the_methods'_highest_and_lowest_ionisation_energies": [9.1e-15, 9.4e-15]}, "kT = 10 eV": {"value": 5.2e-14, "with_the_methods'_highest_and_lowest_ionisation_energies": [5.2e-14, 5.2e-14]}}, "on_G₀W₀'s_levels": {"G₀W₀_levels_[binding_eV,kinetic_eV,electrons,make-up]": [[11.3, 27.1, 2, "64% Br 4p"], [11.5, 21.6, 2, "94% Br 4p"], [11.9, 29.6, 2, "65% Br 4p"], [14.7, 61.0, 2, "61% F 2p, 21% Br 4p"], [15.2, 88.9, 2, "99% F 2p"], [15.6, 83.8, 2, "98% F 2p"], [16.6, 64.8, 4, "75% F 2p"], [17.4, 75.0, 2, "84% F 2p"], [21.1, 42.7, 2, "39% As 4s, 36% F 2p"], [25.3, 14.7, 2, "80% Br 4s"], [37.2, 101.4, 4, "87% F 2s"], [674.1, 1012.9, 4, "100% F 1s", "DFT's"]], "BEB_cross_section_Å²": {"12 eV": 0.144, "15 eV": 1.11, "20 eV": 3.04, "30 eV": 6.0, "50 eV": 8.58, "70 eV": 9.27, "100 eV": 9.21, "200 eV": 7.57, "500 eV": 4.6, "1000 eV": 2.83}, "its_peak": {"eV": 81, "Å²": 9.33}, "BEB_rate_coefficient_for_Maxwellian_electrons_m³_per_s": {"kT = 2 eV": 1.5e-16, "kT = 3 eV": 1.5e-15, "kT = 5 eV": 1.1e-14, "kT = 10 eV": 6e-14}, "agreement": "Its first level, at 11.26 eV, is within 1% of ωB97M-V's vertical ionisation energy without its spin–orbit shift. Its peak is 13% above that on Hartree–Fock's levels, and its rate at kT = 3 eV is 16% above theirs."}, "in_ωB97M-V": {"dipole_moment_D": 2.23, "mean_polarisability_Å³": 7.84}, "atoms_in_ωB97X-D3(BJ)_Å": "As 0.000 0.000 0.000; F 1.455 -0.808 -0.449; F 0.755 1.514 0.333; Br -0.121 -0.768 2.171", "run_times": ["ωB97X-D3(BJ) relaxations of a neutral species, with its vibrations, and its single points in four functionals and with spin–orbit coupling, and its ions at that structure, its Hartree–Fock orbitals and its dipole in small fields, in PySCF (4 atoms): 276 s on 4 vCPUs (AMD EPYC).", "ωB97X-D3(BJ) single points of a neutral and its cation, with the neutral's Hartree–Fock orbitals and G0W0 levels, in PySCF (4 atoms): 42 s on 4 vCPUs (AMD EPYC)."]}